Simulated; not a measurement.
{"formula": "Fe7C3", "space_group": "Pnma", "property": "the elastic constants, and the bulk, shear and Young's moduli", "method": {"name": "small strains, starting from the crystal as relaxed in vdW-DF2", "program": "VASP 6.6.1", "run_in": "vdW-DF2", "as_run": ["VASP strained the relaxed crystal, in vdW-DF2."], "in_general": "The cell is strained slightly along each independent direction, its atoms are relaxed, and the elastic constants are read from the stresses, in the ground state's own method and magnetic order. The moduli are Hill's means for a dense polycrystal at 0 K. They say how a perfect crystal gives at first, and nothing of when it yields or breaks. Our DFT code, VASP or ABINIT gives the forces and stresses, and our own scripts fit the constants to them. Outside our DFT code they also relax the atoms, and they correct VASP's stress for its cutoff."}, "notes": ["VASP strained the relaxed crystal, in vdW-DF2."], "structure": {"cell": {"a": 4.647, "b": 7.011, "c": 11.978}, "sites": [["Fe", "4c", 0.0945, 0.25, 0.1273], ["Fe", "4c", 0.2822, 0.25, 0.9117], ["Fe", "4c", 0.3082, 0.25, 0.6958], ["Fe", "8d", 0.0704, 0.0627, 0.307], ["Fe", "8d", 0.2461, 0.5692, 0.0131], ["C", "4c", 0.4745, 0.25, 0.064], ["C", "8d", 0.0382, 0.0226, 0.8548]], "relaxed_in": "vdW-DF2", "starting_structure": "a calculated one from the Materials Project"}, "values": {"bulk_modulus_in_GPa": null, "shear_modulus_in_GPa": null, "Young's_modulus_in_GPa": null}, "notes_on_the_results": {"notes": ["Stiffness: no result. A strained cell's calculation didn't finish."]}, "run_times": {"this_calculation": ["VASP, vdW-DF2 single point (40 atoms, 120 k-points, spin-polarised): 52 min on 32 vCPUs (AMD EPYC).", "The learned potential PET-OMat, finite-difference Hessian to precondition DFT's relaxation, 2 runs (40 atoms): 13 to 15 s each on 4 vCPUs.", "VASP, vdW-DF2 relaxation (40 atoms, 120 k-points, spin-polarised, 3 steps): 2.4 h on 32 vCPUs (AMD EPYC).", "VASP, vdW-DF2 relaxation in a fixed cell for the elastic constants, unfinished (40 atoms, 280 k-points, spin-polarised): 5.0 h on 32 vCPUs (AMD EPYC).", "Together these used 266 vCPU-hours."]}}